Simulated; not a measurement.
{"formula": "CaBePH", "space_group": "P3m1", "property": "relaxed structure and formation energy", "method": {"name": "r²SCAN", "program": "dft", "known_error": "On compounds other than oxides and halides in our tests, it missed measured formation enthalpies by 0.06 eV per atom and volumes by 1.6% on average. Its competing phases and elements may have used any of our builds. Put on one zero, their energies agreed within 0.13 meV per atom in nine of ten, but about one magnetic run in fifty ended in another state."}, "notes": ["A learned potential took the relaxation's first steps, and DFT finished it. No distortion of lower symmetry was looked for, except any that an order of spins or orbitals brings, so the crystal may be unstable against one.", "The hull is built from a list of measured and predicted phases of these elements, in the same method. Most of those were relaxed by a learned potential and then loosely by DFT, which in a few left the potential's cell as it was.", "The formation energy leaves out zero-point energy, which matters with so much hydrogen.", "The formation energy is relative to fcc Ca, hcp Be, black P (measured enthalpies usually start from red P or else from white P, which lies higher) and H₂ molecules.", "Our list of phases has no other structure of this formula, so none was compared.", "The gap in r²SCAN is typically 20 to 30% too narrow, by our tests."], "values": {"formation_energy_eV_per_atom": -0.894, "energy_above_hull_meV_per_atom": 0, "cohesive_energy_eV_per_atom": 3.79, "band_gap_eV": 1.46, "gap_is_direct": false, "least_direct_gap_eV": 2.53, "density_g_per_cm3": 2.48, "volume_Å3_per_atom": 13.55, "magnetic_order": "none", "dimensions_of_bonding": 3, "is_polar": true, "nearest_neighbours_Å": {"Be–H": 1.47, "Be–P": 2.22, "Ca–H": 2.23}, "neighbours": {"Ca": "3 H at 2.23 Å, 3 Be at 2.91 Å and 3 P at 2.97 Å [3 more P at 3.23 Å]", "Be": "1 H at 1.47 Å and 3 P at 2.22 Å [BeHP₃ tetrahedron, angles 102 to 116°]", "P": "3 Be at 2.22 Å and 3 Ca at 2.97 Å", "H": "1 Be at 1.47 Å and 3 Ca at 2.23 Å"}, "shortest_distances_of_other_pairs_Å": {"Ca–Ca": 3.77, "Be–Be": 3.77}, "lowest_mixture_of_other_formulas": [{"formula": "CaBeH4", "space_group": "P2_1/c", "share_of_atoms": 0.375, "formation_energy_eV_per_atom": -0.46, "structure_is_from": "Alexandria"}, {"formula": "Ca2BeP2", "space_group": "Ibam", "share_of_atoms": 0.312, "formation_energy_eV_per_atom": -1.149, "structure_is_from": "our own calculations"}, {"formula": "CaBe2P2", "space_group": "P-3m1", "share_of_atoms": 0.312, "formation_energy_eV_per_atom": -0.86, "structure_is_from": "the Materials Project"}], "energy_above_that_mixture_meV_per_atom": -94}, "structure": {"cell": {"a": 3.767, "c": 4.408}, "sites": [["Ca", "1a", 0, 0, 0], ["Be", "1b", "1/3", "2/3", 0.44], ["P", "1c", "2/3", "1/3", 0.5408], ["H", "1b", "1/3", "2/3", 0.1067]], "relaxed_in": "r²SCAN", "before_relaxation": {"source": "a calculated one from the Alexandria database", "space_group": "P3m1", "cell": {"a": 3.77, "c": 4.404}, "sites": [["Ca", "1a", 0, 0, 0], ["Be", "1b", "1/3", "2/3", 0.4415], ["P", "1c", "2/3", "1/3", 0.54], ["H", "1b", "1/3", "2/3", 0.1052]]}}, "notes_on_the_results": {"notes": ["Through its 3 P and 3 H, Ca shares edges with 6 Ca and 3 Be, and corners with 6 Be. Through its 3 P and 1 H, Be shares edges with 3 Ca, and corners with 6 Ca and 6 Be (Be–P–Be 116°).", "The relaxed crystal is itself among the listed phases, one from Alexandria.", "No moments survive from a start with parallel spins.", "The band gap is indirect, from A to M. The least direct gap lies at A."]}, "run_times": {"relaxation_and_ground_state": ["The learned potential PET-MAD, first guess at the structure, which DFT may not use (4 atoms): 11 s on 4 vCPUs (Intel Xeon).", "r²SCAN single point, 2 runs (4 atoms): 4 s (900 k-points) and 5 s (180 k-points, spin-polarised) on 4 vCPUs (AMD EPYC).", "r²SCAN relaxation (4 atoms, 180 k-points, 5 steps): 7 s on 4 vCPUs (AMD EPYC).", "r²SCAN single point with band energies, 2 runs (4 atoms, 180 k-points): 2 s (bands at 8 k-points) and 4 s (bands at 132 k-points) on 4 vCPUs (AMD EPYC).", "Together these used 2.2 vCPU-minutes."]}}